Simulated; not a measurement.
{"series": "The ions of GeH₄₋ₙ(NMe2)ₙ, in the gas", "what_changes": "the number of H ligands that NMe2 replaces, n", "about": "These values are gathered from the members' own records, and the series may have further members that aren't given here. A pair of members is compared in the methods that have both. The methods disagree on it if two put it in opposite orders, each by more than any stated margin, and it's otherwise too close to tell if one is within that margin. Signs are counted likewise. A percentage is null where the mean size is within the margin. Agreement between methods doesn't show that they're right.", "quantities": [{"quantity": "the vertical ionisation energy, in eV", "methods_and_checks": ["Single points in PySCF, in a triple-zeta basis with diffuse functions (quadruple zeta for CCSD(T)), on ωB97X-D3(BJ) structures, with a shared spin–orbit shift and, unless the value is vertical, zero-point energy. A member may never have been made. The check that follows covers only the members that are marked as within it. On 58 measured vertical ionisation energies of main-group molecules (all closed-shell, and mostly halides, hydrides and organics), ωB97M-V is off by a mean of 0.14 eV (1.3%), which passes the limit of 3% that was set beforehand, as do its trends."], "members": [{"member": "GeH4", "note": "It's within the check.", "ωB97M-V": 12.23, "PBE0-D3(BJ)": 12.1, "r²SCAN-D4": 12.01, "B2GP-PLYP-D3(BJ)": 12.3, "CCSD(T)": 12.39}, {"member": "GeH3(NMe2)", "ωB97M-V": 8.34, "PBE0-D3(BJ)": 8.18, "r²SCAN-D4": 8.09, "B2GP-PLYP-D3(BJ)": 8.33, "CCSD(T)": 8.41}, {"member": "GeH2(NMe2)2", "ωB97M-V": 8.11, "PBE0-D3(BJ)": 7.7, "r²SCAN-D4": 7.44, "B2GP-PLYP-D3(BJ)": 8.1, "CCSD(T)": 8.16}, {"member": "Ge(NMe2)4", "ωB97M-V": 7.67, "PBE0-D3(BJ)": 7.26, "r²SCAN-D4": 6.79, "B2GP-PLYP-D3(BJ)": 7.46}], "agreement": {"margin": 0.05, "all methods": {"on_each_member's_sign": {"agree": 4, "disagree": 0}, "on_each_pair's_order": {"agree": 6, "disagree": 0}}, "PBE0-D3(BJ) against ωB97M-V": {"on_each_member's_sign": {"agree": 4, "disagree": 0}, "on_each_pair's_order": {"agree": 6, "disagree": 0}, "mean_difference": -0.278, "mean_absolute_difference_as_percent_of_the_mean_size": 3.1, "mean_absolute_difference_in_changes_between_members_as_percent_of_their_mean_size": 7.8}, "r²SCAN-D4 against ωB97M-V": {"on_each_member's_sign": {"agree": 4, "disagree": 0}, "on_each_pair's_order": {"agree": 6, "disagree": 0}, "mean_difference": -0.505, "mean_absolute_difference_as_percent_of_the_mean_size": 5.6, "mean_absolute_difference_in_changes_between_members_as_percent_of_their_mean_size": 17.3}, "B2GP-PLYP-D3(BJ) against ωB97M-V": {"on_each_member's_sign": {"agree": 4, "disagree": 0}, "on_each_pair's_order": {"agree": 6, "disagree": 0}, "mean_difference": -0.04, "mean_absolute_difference_as_percent_of_the_mean_size": 0.8, "mean_absolute_difference_in_changes_between_members_as_percent_of_their_mean_size": 6.0}, "CCSD(T) against ωB97M-V": {"on_each_member's_sign": {"agree": 3, "disagree": 0}, "on_each_pair's_order": {"agree": 3, "disagree": 0}, "mean_difference": 0.0933, "mean_absolute_difference_as_percent_of_the_mean_size": 1.0, "mean_absolute_difference_in_changes_between_members_as_percent_of_their_mean_size": 2.7}}}, {"quantity": "the adiabatic ionisation energy, in eV", "methods_and_checks": ["Single points in PySCF, in a triple-zeta basis with diffuse functions (quadruple zeta for CCSD(T)), on ωB97X-D3(BJ) structures, with a shared spin–orbit shift and, unless the value is vertical, zero-point energy. A member may never have been made. Each ion has the lowest form that any start reached. Other isomers weren't searched for, and may lie lower. The check that follows covers only the members that are marked as within it. On 34 measured adiabatic ionisation energies of main-group molecules (mostly small hydrides, halides and alkyls, and none of Ga, In, Sn or Zn), ωB97M-V is off by a mean of 0.16 eV (1.6%), which passes the limit of 3% that was set beforehand, as do its trends."], "members": [{"member": "GeH4", "note": "GeH4⁺ has 1 new H–H contact at a bonding distance (0.78 Å). So this value isn't comparable with an intact ion's.", "ωB97M-V": 10.2, "PBE0-D3(BJ)": 10.22, "r²SCAN-D4": 10.25, "B2GP-PLYP-D3(BJ)": 10.23, "CCSD(T)": 10.39}, {"member": "GeH3(NMe2)", "ωB97M-V": 7.72, "PBE0-D3(BJ)": 7.58, "r²SCAN-D4": 7.5, "B2GP-PLYP-D3(BJ)": 7.71, "CCSD(T)": 7.82}, {"member": "GeH2(NMe2)2", "ωB97M-V": 7.42, "PBE0-D3(BJ)": 7.28, "r²SCAN-D4": 7.19, "B2GP-PLYP-D3(BJ)": 7.4, "CCSD(T)": 7.51}, {"member": "Ge(NMe2)4", "ωB97M-V": 7.22, "PBE0-D3(BJ)": 6.93, "r²SCAN-D4": 6.73, "B2GP-PLYP-D3(BJ)": 7.17}], "agreement": {"margin": 0.05, "all methods": {"on_each_member's_sign": {"agree": 4, "disagree": 0}, "on_each_pair's_order": {"agree": 6, "disagree": 0}}, "PBE0-D3(BJ) against ωB97M-V": {"on_each_member's_sign": {"agree": 4, "disagree": 0}, "on_each_pair's_order": {"agree": 6, "disagree": 0}, "mean_difference": -0.137, "mean_absolute_difference_as_percent_of_the_mean_size": 1.8, "mean_absolute_difference_in_changes_between_members_as_percent_of_their_mean_size": 10.1}, "r²SCAN-D4 against ωB97M-V": {"on_each_member's_sign": {"agree": 4, "disagree": 0}, "on_each_pair's_order": {"agree": 6, "disagree": 0}, "mean_difference": -0.222, "mean_absolute_difference_as_percent_of_the_mean_size": 3.0, "mean_absolute_difference_in_changes_between_members_as_percent_of_their_mean_size": 17.6}, "B2GP-PLYP-D3(BJ) against ωB97M-V": {"on_each_member's_sign": {"agree": 4, "disagree": 0}, "on_each_pair's_order": {"agree": 6, "disagree": 0}, "mean_difference": -0.0125, "mean_absolute_difference_as_percent_of_the_mean_size": 0.3, "mean_absolute_difference_in_changes_between_members_as_percent_of_their_mean_size": 2.7}, "CCSD(T) against ωB97M-V": {"on_each_member's_sign": {"agree": 3, "disagree": 0}, "on_each_pair's_order": {"agree": 3, "disagree": 0}, "mean_difference": 0.127, "mean_absolute_difference_as_percent_of_the_mean_size": 1.5, "mean_absolute_difference_in_changes_between_members_as_percent_of_their_mean_size": 3.6}}}, {"quantity": "the peak of the total cross section for ionisation by electrons, in Å²", "methods_and_checks": ["The binary-encounter-Bethe (BEB) model, on PySCF's Hartree–Fock orbitals with its threshold moved to DFT's ionisation energy, or on G₀W₀'s levels from ωB97X-D3(BJ). Both have core potentials beyond Ne. On 13 measured peak cross sections of main-group molecules (etchants, CO2 and halides of Si, Ga, Ge and Sn), BEB on Hartree–Fock's levels is off by a mean of 1.54 Å² (20.6%), and it misses the limits that were set beforehand (20% in values, 50% in their differences, and 85% of those with the right sign). On those 13, BEB on G₀W₀'s levels is off by 22.7%, and misses the limits too. On 7 more (alcohols, oxides of nitrogen and C2H2), which are too few to judge, the two are off by 12.5% and 20.6%, or 16.1% and 19.5% with a rough value for SiMe4."], "members": [{"member": "GeH4", "BEB on Hartree–Fock's levels": 5.42, "BEB on G₀W₀'s levels": 5.3}, {"member": "GeH3(NMe2)", "BEB on Hartree–Fock's levels": 12.3, "BEB on G₀W₀'s levels": 13.3}, {"member": "GeH2(NMe2)2", "BEB on Hartree–Fock's levels": 19.4, "BEB on G₀W₀'s levels": 21.6}, {"member": "Ge(NMe2)4", "BEB on Hartree–Fock's levels": 34.1, "BEB on G₀W₀'s levels": 38.5}], "agreement": {"BEB on G₀W₀'s levels against BEB on Hartree–Fock's levels": {"on_each_member's_sign": {"agree": 4, "disagree": 0}, "on_each_pair's_order": {"agree": 6, "disagree": 0}, "mean_difference": 1.87, "mean_absolute_difference_as_percent_of_the_mean_size": 10.8, "mean_absolute_difference_in_changes_between_members_as_percent_of_their_mean_size": 15.8}}}, {"quantity": "the mean static electronic polarisability, in Å³", "methods_and_checks": ["ωB97M-V without its VV10 term, in PySCF, with all electrons in x2c-TZVPPall and diffuse functions. The polarisability is the electronic part alone, from the dipole in small static fields. The check that follows covers only the members that are marked as within it. On 16 measured polarisabilities (of hydrides, halides, three metallocenes and OsO4), ωB97M-V is off by a mean of 0.31 Å³ (3.6%), which passes the limit of 6% that was set beforehand, as do its trends."], "members": [{"member": "GeH4", "ωB97M-V": 5.17}, {"member": "GeH3(NMe2)", "ωB97M-V": 10.2}, {"member": "GeH2(NMe2)2", "ωB97M-V": 15.2}, {"member": "Ge(NMe2)4", "ωB97M-V": 24.1}]}]}